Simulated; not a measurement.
{"formula": "SrSc2S4", "space_group": "Pnma", "property": "orbital make-up of the electronic states", "method": {"name": "r²SCAN, with Löwdin's projections of the states", "program": "our DFT code", "known_error": "In our tests on 61 crystals, our DFT code and VASP agreed within 0.05 eV on a centre and 1 point on a share nine times in ten, but another choice of orbitals often changes a share by 10 to 60% of itself, and typically moves a centre by 0.1 eV, or by 0.3 for an early metal's d and 0.7 for a metal's p."}, "notes": ["Our DFT code projects the states on free atoms' orbitals, made orthogonal by Löwdin's method, and our own script averages over energy, so counts and shares are approximate.", "A shell's centre is the mean energy of the middle 80% of its filled states, over all its element's atoms, and its marks are the means around their 10% and 90% points. Its count includes its share of the bonds, so a formally empty shell has one too.", "Energies are from the valence-band top, and states are counted down to −17 eV. A shell may have gaps between its marks, so its centre is a mean and needn't be a level. Weight in a distant band can pull a mark far out, and the centre too.", "The shares of the highest filled and the lowest empty state are means over any states that are degenerate with them. Those within 0.3 eV can differ, since a flatter band nearby can outweigh that state.", "The rest of the states lies in shells that aren't named, such as most elements' outer s, or in no orbital, as between the atoms. Most metals' empty p shells aren't projected on, so their neighbours' counts and shares take in part of that weight.", "The empty d shell of Sr is projected on for the shares, and not for the counts.", "The d shells of Sr and Sc are wide enough to take in part of the neighbours' states, so their weight in the filled states can be too high.", "The remaining notes are on the crystal's structure and ground state.", "The gap in r²SCAN is typically 20 to 30% too narrow, by our tests."], "values": {"filled_shells": {"Sc 3d": {"electrons_per_atom": 1.6, "centre_eV": null, "lower_mark_eV": null, "upper_mark_eV": -1.2}, "S 3p": {"electrons_per_atom": 5.0, "centre_eV": -2.12, "lower_mark_eV": -3.6, "upper_mark_eV": -0.8}}, "shares_within_0.3_eV_of_the_valence_band_top_percent": {"S 3p": 94, "Sc 3d": 4, "Sr 4d": 1, "the rest": 2}, "shares_within_0.3_eV_of_the_conduction_band_bottom_percent": {"Sc 3d": 71, "Sr 4d": 17, "S 3p": 5, "the rest": 8}, "shares_of_the_highest_filled_state_percent": {"S 3p": 96, "Sc 3d": 2, "the rest": 2}, "shares_of_the_lowest_empty_state_percent": {"Sc 3d": 68, "Sr 4d": 20, "S 3p": 3, "the rest": 9}}, "structure": {"cell": {"a": 11.692, "b": 3.793, "c": 13.707}, "sites": [["Sr", "4c", 0.2392, 0.25, 0.1661], ["Sc", "4c", 0.0598, 0.25, 0.3903], ["Sc", "4c", 0.0811, 0.25, 0.9014], ["S", "4c", 0.0863, 0.25, 0.5747], ["S", "4c", 0.2964, 0.25, 0.8398], ["S", "4c", 0.3777, 0.25, 0.5269], ["S", "4c", 0.4721, 0.25, 0.2844]], "relaxed_in": "r²SCAN", "starting_structure": "a measured one from the Crystallography Open Database"}, "ground_state": {"method": "r²SCAN", "program": "our DFT code", "energy_above_hull_meV_per_atom": 0, "magnetic_order": "none"}, "notes_on_the_results": {"notes": ["Part of Sc 3d lies far down, among the s bands, which pull its lower mark down to −9.1 eV, and can pull its centre too, which comes out at −2.71 eV, so neither is given as a value."]}, "run_times": {"this_property": ["Our DFT code, r²SCAN single point with density of states, 2 runs (28 atoms, 63 k-points, 300-point k-mesh for the density of states): 53 to 61 s each on 16 vCPUs (AMD EPYC).", "Of these, the runs added for the analysis of the shells (methods run: r²SCAN) used 14 vCPU-minutes.", "Of these, the runs added for the analysis of the band edges (methods run: r²SCAN) used 16 vCPU-minutes.", "A calculation may also rest on runs that weren't added for it."]}}